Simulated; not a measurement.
{"material": "amorphous Al₇₀Si₃₀ oxynitride with 50% N", "nominal_atomic_percent": {"Al": 30.17, "N": 28.45, "O": 28.45, "Si": 12.93}, "how_its_cells_were_made": "The learned potential PET-MAD-S 1.6 cooled 6 melts of about 101 atoms (starting temperature 3600 to 4100 K) at 80 to 91 K/ps, with its pressure corrected to DFT's, to 45% of their starting temperature, and then to 300 K in a few ps. VASP, in r²SCAN+rVV10 without spin, then relaxed each glass's atoms and volume at 0 K. Springs kept the hot anions from pairing. So fast a quench leaves more disorder than a real glass has, and the composition may really crystallise or unmix.", "cell": "Number 1 of 6. One cell's values scatter about the glass's.", "atoms_in_the_cell": {"Al": 31, "N": 29, "O": 29, "Si": 13}, "structure": {"method": "A learned potential's quench, last relaxed in r²SCAN+rVV10 by our DFT code.", "cubic_cell_side_angstrom": 10.406, "positions_angstrom": {"Al": [[5.6, 3.79, 4.24], [7.59, 4.7, 7.01], [0.88, 1.56, 8.11], [4.85, 8.69, 6.7], [1.48, 0.79, 3.23], [5.27, 3.65, 7.32], [8.31, 4.38, 4.12], [0.21, 0.41, 0.12], [2.64, 9.26, 9.18], [2.02, 7.34, 7.25], [6.87, 6.93, 8.43], [6.78, 8.61, 2.98], [6.51, 6.34, 4.31], [0.26, 4.72, 8.1], [0.88, 3.35, 10.3], [7.61, 9.12, 5.71], [9.59, 7.39, 7.26], [5.43, 8.95, 10.16], [2.05, 6.18, 10.19], [6.86, 3.54, 1.23], [9.38, 7.15, 2.93], [2.46, 3.18, 6.61], [2.79, 10.26, 6.26], [7.84, 1.84, 3.72], [0.61, 5.49, 5.14], [3.93, 10.04, 3.48], [4.19, 5.23, 2.25], [8.16, 1.79, 6.57], [0.23, 9.89, 5.87], [9.23, 5.6, 0.25], [8.59, 2.93, 9.45]], "N": [[10.19, 1.21, 6.52], [8.8, 2.8, 4.99], [5.61, 0.21, 9.4], [1.68, 3.35, 8.35], [3.89, 4.17, 6.11], [9.01, 3.93, 7.98], [4.82, 5.69, 3.95], [7.65, 6.63, 10.18], [6.95, 4.89, 5.27], [4.39, 10.01, 5.36], [2.58, 3.05, 0.49], [3.12, 0.98, 2.56], [5.6, 7.97, 1.37], [6.61, 8.88, 7.28], [7.36, 0.52, 5.24], [4.48, 2.74, 8.73], [5.93, 5.31, 7.96], [2.25, 6.12, 4.53], [3.33, 8.42, 3.05], [2.91, 6.47, 1.53], [3.37, 5.3, 9.22], [7.02, 3.36, 3.02], [8.61, 8.93, 3.12], [0.49, 5.16, 10.01], [9.65, 5.61, 3.98], [3.86, 6.92, 6.72], [0.59, 6.2, 6.95], [10.16, 1.99, 9.81], [7.41, 6.65, 2.68]], "O": [[0.67, 2.16, 3.81], [9.63, 7.2, 1.02], [2.05, 7.61, 9.07], [0.44, 0.17, 1.92], [9.62, 8.08, 8.86], [3.65, 9.5, 7.77], [0.68, 7.76, 3.06], [5.75, 10.19, 3.25], [7.32, 8.97, 9.74], [5.15, 7.49, 9.05], [1.43, 0.11, 9.28], [9.28, 9.65, 0.48], [5.25, 2.1, 4.71], [6.79, 2.89, 7.02], [8.12, 6.49, 7.26], [6.53, 8.06, 4.74], [3.61, 9.03, 0.27], [6.92, 2.57, 10.03], [8.04, 0.77, 8.11], [8.44, 1.09, 2.28], [5.7, 5.12, 1.13], [5.03, 2.12, 0.95], [2.37, 1.43, 6.85], [3.97, 3.58, 2.75], [1.47, 8.98, 6.78], [1.56, 10.21, 4.71], [8.5, 4.06, 0.61], [0.94, 3.73, 5.77], [9.31, 8.72, 6.05]], "Si": [[8.77, 8.12, 10.24], [3.73, 5.7, 5.31], [3.58, 2.35, 1.73], [6.63, 6.53, 1.19], [4.49, 6.13, 8.26], [3.85, 7.96, 1.54], [2.14, 7.2, 3.21], [3.17, 3.6, 9.34], [5.45, 1.83, 9.78], [9.22, 10.1, 2.14], [5.72, 0.59, 4.82], [10.4, 2.43, 5.24], [6.96, 10.07, 8.49]]}}, "density": {"method": "The volume that VASP's r²SCAN+rVV10 gave after the learned potential's quench.", "known_error": "It was 4% from the measured density (root mean square) in 45 oxide glasses and dense films.", "g_per_cm3": 3.05}, "thermal_conductivity": {"method": "Calculated by the harmonic theory of Allen and Feldman, in r²SCAN+rVV10 without spin, by our plane-wave PAW DFT code. That relaxed the cell's atoms again at its volume, to 0.003 eV/Å, and found its force constants by perturbation theory, at 500 eV and Γ. They were interpolated to 4×4×4 wavevectors, with the long-ranged forces of the Born charges. A mode's diffusivity sums its couplings to the others by the heat flux, and we gave that sum's delta function a Gaussian's standard deviation of 1.6 meV, which is four spacings of the lower half of the modes. The modes have Bose–Einstein statistics, and the structure is frozen at every temperature. Anharmonicity, the long free paths of sound waves, any electrons' heat and a film's interfaces are left out.", "known_error": "It usually reads low, and it failed its check on films. For about 55 bulk oxide glasses at room temperature, it gave a median 0.8 of the measured value, and 0.65 to 1.1 for eight in ten. About a quarter of those were measured as diffusivities, which we multiplied by our own heat capacities. For 19 oxide and nitride films the median was 0.8 too, but that range was 0.5 to 1.6, and it predicted the changes between one laboratory's films no better than assuming none. In–Zn and In–Ga–Zn oxides read 0.45 to 0.75, and no oxide of Hf or Zr could be checked. Other temperatures are nearly unchecked, and the cold values can be much lower still, as Si₃N₄'s was at 100 K.", "cautions": ["Some of these results are doubtful; see the notes after them."], "at_300_k_w_per_m_k": 1.4, "along_x_y_and_z_at_300_k_w_per_m_k": [1.51, 1.43, 1.26], "by_temperature_w_per_m_k": {"100 K": 0.52, "150 K": 0.839, "200 K": 1.08, "250 K": 1.27, "300 K": 1.4, "400 K": 1.57, "500 K": 1.67, "600 K": 1.73}, "notes_on_the_results": {"cautions": ["In this cell, halving or doubling the Gaussian changes the value at 100 K by 11%."]}}, "dielectric_response": {"method": "Perturbation theory in r²SCAN+rVV10 by our DFT code, on a shifted 2×2×2 mesh, with the ions' part from the harmonic modes at Γ. One soft mode can dominate that part in a cell.", "known_error": "These weren't themselves checked against measurements. In 356 oxide cells both constants were a median 2% above those of a method in VASP, whose static constant erred by about 25% against measured oxides. That one was 1.6 to 1.8 times too high for five of nine films with much La or Zr, and only 0.4 to 0.6 of the four highest measured constants, those of Nb₂O₅, SrTa₂O₆, LaLuO₃ and a bismuth borate.", "electronic_dielectric_constant": 3.46, "static_dielectric_constant": 8.83, "mean_born_charges_e": {"Al": 2.74, "N": -2.32, "O": -2.0, "Si": 3.1}}, "run_times": ["r²SCAN+rVV10 relaxation, perturbation theory with a field and Allen–Feldman sums in our DFT code (102 atoms): 381 s on 16 vCPUs (AMD EPYC)."]}